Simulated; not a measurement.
{"reaction": "Ag(acac) → Ag + acac", "what": "Loss of acac from (acetylacetonato)silver as a radical, in the gas", "ligands": {"acac": "acetylacetonato"}, "about": "Each species is calculated as one uncharged molecule in vacuum, in its lowest form found, whatever its form in a real solid, liquid or vapour. Molecules are chosen to fill series, and some have never been made.", "series": ["Loss of acac from M(acac) as a radical, in the gas", "Loss of X from AgX as a radical, in the gas"], "method": {"program": "The DFT code, in Gaussian basis sets, with all electrons and scalar relativity (X2C).", "structures": "Shapes, conformers and spins were searched with the learned potential OrbMol-v2. The lowest few of each spin were then relaxed in PBE0-D3(BJ), which also gave the harmonic vibrations. That used x2c-TZVPPall on C and H, and the energies' basis on other atoms.", "energies": "Single points on those structures, each with a search for lower electronic states, in x2c-TZVPPall (quadruple zeta from K on) with added diffuse functions, and with no counterpoise correction. Open shells are unrestricted, and so is a singlet where that lowers it. Each species has the spin that is lowest in ωB97M-V, which is the main method. ωB97M(2) is a double hybrid. Its second-order term can fail badly for a partly filled d shell, above all in the first row.", "CCSD(T)": "On restricted Hartree–Fock orbitals, in x2c-TZVPPall, plus MP2's change on going to x2c-QZVPPall with added diffuse functions. Hf to Hg instead have cc-pwCVTZ-PP and cc-pwCVQZ-PP, with core potentials. The valence is correlated, with any shells just under it, and the rest is frozen. It isn't extrapolated to a complete basis.", "thermal_terms": "An ideal gas at 1 bar, of rigid rotors with PBE0-D3(BJ)'s unscaled harmonic vibrations. The entropy of modes under about 100 cm⁻¹ is damped by Grimme's formula. Only one conformer counts, so entropies and free energies of floppy molecules are rough. All the methods share these terms, and the spin–orbit shift.", "charges_and_bond_orders": "Intrinsic charges and spin populations come from the DFT code's own form of intrinsic atomic orbitals, and bond orders are Wiberg–Mayer indices in similar orbitals.", "spin_orbit_coupling": "Its shift is that of self-consistent two-component PBE0, in a triple-zeta basis with spin–orbit core potentials on heavy atoms. A light degenerate radical has its first-order lowering instead, and a free F, Cl or Br atom has its hydride's shift plus that lowering (an atom's from the DFT code's built-in PBE atom)."}, "check_against_measurements": "This reaction counts as unchecked, as the check had too few cases like it. On 30 measured transition metals' bond enthalpies (nearly all to F, Cl or methyl, and none of them to Zr or Hf), ωB97M-V is off by a mean of 18 kJ/mol (4.8%), and passes the marks that were set beforehand.", "check_of_the_search": "Of 139 random reactions that were searched again, with 2.5 times the effort and other random starts, 0 of 263 species and 2 of 32 saddles came out over 4 kJ/mol lower. The largest fall in a barrier was 41 kJ/mol (13%). The reaction enthalpies moved by a mean of 0.1 kJ/mol (0.04%). That leaves out 1 whose repeat hadn't ended.", "products_less_reactants": {"enthalpy_at_298_K_kJ_per_mol": {"ωB97M-V": 245.4, "PBE0-D3(BJ)": 219.8, "r²SCAN-D4": 228.4, "ωB97M(2)": 240.6, "CCSD(T)": 233.9}, "agreement": "The 5 values agree on its sign. They span 26 kJ/mol, or 10% of ωB97M-V's.", "its_parts_kJ_per_mol": {"ωB97M-V electronic energy": 250.0, "spin–orbit shift": 0.6, "PBE0-D3(BJ) zero-point energy": -7.6, "heating to 298 K": 2.4}, "PBE0-D3(BJ)_entropy_at_298_K_J_per_mol_K": 141, "ωB97M-V_Gibbs_energy_at_1_bar_kJ_per_mol": {"298 K": 204, "500 K": 174, "700 K": 145}, "D3(BJ)_dispersion's_part_of_PBE0's_value_kJ_per_mol": 8.2}, "the_broken_bond_in_PBE0-D3(BJ)": {"ligand": "acac", "binds": "by 2 of its 2 possible donor atoms", "distances_Å": {"Ag–O": [2.173, 2.174]}, "sum_of_those_bonds'_orders": 0.49, "ligand's_intrinsic_charge_e": -0.75, "ligand's_Bader_charge_e": -0.7, "electronic_energy_to_part_the_unrelaxed_fragments_kJ_per_mol": 285, "their_relaxation_afterwards_kJ_per_mol": {"the rest": 0, "the ligand": -61}}, "ceilings_on_the_rate": {"method": "A rough ceiling, as no path was searched: the equilibrium constant, times the rate at which the two products would rejoin if every collision of hard spheres 5 Å across did so, and at most kT/h. A barrier to rejoining, a change of spin or the need to line up makes the real rate lower, perhaps by powers of ten. It's the forward rate alone, in the high-pressure limit, so a small molecule at a reactor's pressure can be far slower, and a surface far faster. The rates aren't checked against measurements, and an error of 10 kJ/mol changes one 8-fold at 300 °C. The methods share their entropies, whose error can be tenfold too, and isn't in the spread.", "200 °C": {"log10_of_the_rate_per_s": {"ωB97M-V": -9.9, "PBE0-D3(BJ)": -7.1, "r²SCAN-D4": -8.1, "ωB97M(2)": -9.4, "CCSD(T)": -8.7}, "spread_across_methods_in_powers_of_ten": 2.8, "in_ωB97M-V": {"set_by": "the products' parting", "ΔH_kJ_per_mol": 246, "log10_of_the_prefactor_of_exp(−ΔH/RT)_per_s": 17.2}}, "300 °C": {"log10_of_the_rate_per_s": {"ωB97M-V": -5.2, "PBE0-D3(BJ)": -2.9, "r²SCAN-D4": -3.7, "ωB97M(2)": -4.8, "CCSD(T)": -4.2}, "spread_across_methods_in_powers_of_ten": 2.3, "in_ωB97M-V": {"set_by": "the products' parting", "ΔH_kJ_per_mol": 246, "log10_of_the_prefactor_of_exp(−ΔH/RT)_per_s": 17.2}}, "400 °C": {"log10_of_the_rate_per_s": {"ωB97M-V": -1.9, "PBE0-D3(BJ)": 0.1, "r²SCAN-D4": -0.6, "ωB97M(2)": -1.5, "CCSD(T)": -1.0}, "spread_across_methods_in_powers_of_ten": 2.0, "in_ωB97M-V": {"set_by": "the products' parting", "ΔH_kJ_per_mol": 246, "log10_of_the_prefactor_of_exp(−ΔH/RT)_per_s": 17.2}}}, "species": [{"species": "Ag(acac)", "name": "(acetylacetonato)silver", "formula": "C5H7AgO2", "spin": "singlet", "spins_tried": ["singlet", "triplet"], "starts_relaxed": {"by the learned potential": 30, "by DFT, until clearly higher": 3}, "in_PBE0-D3(BJ)": {"bonds_to_the_centre": [{"ligand": "acac", "count": 1, "binds": "by 2 of its 2 possible donor atoms", "distances_Å": {"Ag–O": [2.173, 2.174]}, "sum_of_those_bonds'_orders": 0.49, "ligand's_intrinsic_charge_e": -0.75}], "angles_degrees": {"O–Ag–O": [94]}, "centre's_charge_e": {"intrinsic": 0.75, "Bader": 0.7}, "dipole_moment_D": 1.22, "highest_filled_level_eV": -6.23, "orbital_gap_eV": 4.06, "zero_point_energy_kJ_per_mol": 293.2, "entropy_at_298_K_J_per_mol_K": 406, "strongest_harmonic_infrared_bands_[cm⁻¹,km/mol]": [[1449, 334], [1470, 63], [1506, 379], [1557, 280], [1651, 527]], "atoms_Å": "Ag 0.000 0.000 0.000; C -3.990 -0.113 1.846; C -2.805 0.293 1.007; O -1.794 -0.453 1.140; C -2.956 1.429 0.191; C -2.061 2.059 -0.694; C -2.561 3.281 -1.422; O -0.872 1.738 -0.971; H -4.850 0.540 1.713; H -3.695 -0.113 2.897; H -4.269 -1.137 1.592; H -3.927 1.899 0.255; H -1.906 4.122 -1.191; H -3.586 3.540 -1.167; H -2.489 3.105 -2.497"}}, {"species": "Ag", "name": "silver atom", "formula": "Ag", "spin": "doublet", "⟨S²⟩_in_ωB97M-V": 0.75, "in_PBE0-D3(BJ)": {"centre's_intrinsic_spin_population": 1.0, "dipole_moment_D": 0.0, "highest_filled_level_eV": -5.29, "orbital_gap_eV": 2.48, "zero_point_energy_kJ_per_mol": 0.0, "entropy_at_298_K_J_per_mol_K": 173, "atoms_Å": "Ag 0.000 0.000 0.000"}}, {"species": "acac", "name": "the neutral radical of the acetylacetonato ligand", "formula": "C5H7O2", "smiles": "CC(=O)C=C(C)[O]", "spin": "doublet", "⟨S²⟩_in_ωB97M-V": 0.77}], "run_times": ["search over shapes, conformers and spins, with the learned potential OrbMol-v2, 2 runs (14 to 15 atoms): 48 to 49 s each on 4 vCPUs (AMD EPYC, Intel Xeon).", "PBE0-D3(BJ) relaxations and vibrations, in the DFT code (15 atoms): 357 s on 8 vCPUs (Intel Xeon).", "single points in four functionals, with PBE0's charges and bond orders, in the DFT code (15 atoms): 152 s on 8 vCPUs (AMD EPYC).", "PBE0-D3(BJ) relaxations and vibrations, in the DFT code, 2 runs (1 to 14 atoms): 11 to 62 s each on 4 vCPUs (AMD EPYC).", "single points in four functionals, with PBE0's charges and bond orders, in the DFT code, 2 runs (1 to 14 atoms): 19 to 60 s each on 4 vCPUs (AMD EPYC).", "PBE0 single points without and with spin–orbit coupling, in the DFT code, 3 runs (1 to 15 atoms): 4 to 97 s each on 4 vCPUs (AMD EPYC).", "CCSD(T) in a triple-zeta basis, and MP2 in a quadruple-zeta one, in the DFT code, 2 runs (14 to 15 atoms): 330 to 391 s each on 16 vCPUs (AMD EPYC).", "CCSD(T) in a triple-zeta basis, and MP2 in a quadruple-zeta one, in the DFT code (1 atoms): 6 s on 4 vCPUs (AMD EPYC).", "PBE0-D3(BJ) single points of the two unrelaxed fragments, in the DFT code (14 atoms): 15 s on 4 vCPUs (AMD EPYC)."]}